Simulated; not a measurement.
{"formula": "Cu2PuCl6", "space_group": "P2_1/c", "property": "magnetic ordering temperature, exchange couplings and magnons", "method": {"name": "r²SCAN+U+rVV10 (U = 3 eV on Cu) fit to collinear orders' energies, with a classical Monte Carlo", "program": "The DFT code and UppASD 6.0.2", "known_error": "Our tests had too few crystals with such spins to give its error."}, "notes": ["These values belong to the calculated collinear order, which may well not be the real one, and another order would have others.", "The couplings are from the energies of collinear orders, with the relaxed crystal held. 13 runs were made, in cells of up to 36 atoms. The k-meshes have 24 to 48 points.", "The Curie–Weiss temperature is much rougher than an ordering temperature, and can have the wrong sign where couplings compete.", "With the same couplings, quantum spins S would have mean-field and Curie–Weiss temperatures (S + 1)/S times as large as these classical ones.", "With a U the couplings and magnons may still be too strong. Classical spins order too low, which can hide that in the temperature.", "The remaining notes are on the crystal's structure and ground state.", "A partly filled 5f shell has several states in r²SCAN, and a calculation can end in one that is up to 0.1 eV per atom above the lowest, with another gap and another ranking of the magnetic orders.", "r²SCAN puts the filled 5f levels of plutonium too high and the empty ones too low, so the real gap may be much wider than r²SCAN's, as it was by 1.5 to 2 eV in our tests of three dioxides.", "r²SCAN+U+rVV10 can choose the wrong magnetic order, or give one to a crystal that really has none."], "caution": "The crystal's structure or ground state is in some doubt; see the notes after the results.", "structure": {"cell": {"a": 6.158, "b": 6.337, "c": 12.41, "beta": 117.08}, "sites": [["Cu", "4e", 0.5585, 0.1621, 0.1573], ["Pu", "2a", 0, 0, 0], ["Cl", "4e", 0.0635, 0.6806, 0.3277], ["Cl", "4e", 0.251, 0.169, 0.5012], ["Cl", "4e", 0.4145, 0.6755, 0.6619]], "relaxed_in": "r²SCAN+U+rVV10 (U = 3 eV on Cu)", "starting_structure": "a calculated one from the Alexandria database"}, "values": {"curie_temperature_K": null}, "ground_state": {"method": "r²SCAN+U+rVV10", "program": "dft", "energy_above_hull_meV_per_atom": 25, "magnetic_order": "ferromagnetic", "kind_of_order_is_decided_in_this_method": false}, "notes_on_the_results": {"notes": ["Because of the f moments of Pu, none of the figures below is given as a value.", "They are fitted to E = −Σ J e·e over pairs of unit vectors, so a positive J favours parallel spins. There are 5 couplings, out to 8.8 Å, which take in those of longer bonds. The fit has no separate term for one bond within that reach, at 8.84 Å, so its coupling is either missing or taken in by others. The fit misses the energies by 0.00 meV per spin, where those energies span 2.5 meV per spin. The spins are Pu 4.0 μB, by the orders' net moments. Spin–orbit coupling is left out, and the functional describes the f moments of Pu badly, so what follows may be far from the truth.", "The chief couplings in meV, each with the first atom's number of such neighbours: Pu–Pu +0.95 (2 at 6.16 Å), −0.02 (2 at 6.34 Å), +0.15 (4 at 6.97 Å), +0.13 (4 at 7.19 Å), +0.01 (2 at 8.84 Å).", "All of one atom's couplings add up to: Pu +3.01 meV.", "In the model this order is stable against every small turn, so no spiral, canting or other order lies lower.", "In a classical Monte Carlo (UppASD) it orders at 7.7 K, against 12 K in mean field. The Curie–Weiss temperature is +12 K for these classical spins.", "Magnons, by UppASD's linear spin-wave theory without anisotropy: their band is 2.5 meV wide, and the stiffness D of ħω = Dq² is 7.9 meV Å², the geometric mean of three principal values that run from 2.7 to 21. That is an exchange stiffness A of 0.06 pJ/m.", "The remaining notes are on the crystal's structure and ground state.", "The crystal's relaxation moved far from the starting structure.", "The crystal's strongest bonds, judged by their lengths, formed chains before its relaxation, and now form a three-dimensional network.", "The ground state's moments on plutonium are the spins alone, without the orbital moments that spin–orbit coupling brings. The real moments on plutonium, and their order, may be quite different, or they may vanish.", "The magnetic order is undecided, since the lowest states are too close to rank with confidence.", "The gap depends on the order: in r²SCAN+U+rVV10 and on the same k-points, another state, with opposed spins and no net moment, has a gap that is 0.06 eV wider."]}, "run_times": {"this_property": ["r²SCAN+U+rVV10 single point, 13 runs (spin-polarised): from 95 s (36 atoms, 24 k-points) to 7.1 min (36 atoms, 30 k-points) on 16 vCPUs, summing to 45 min.", "UppASD, classical Heisenberg Monte Carlo temperature scan with the model's ground state and spin waves (2 spins and 14 couplings per cell, supercells of some thousands of spins): 16 s on 16 vCPUs (Intel Xeon).", "Together these used 12 vCPU-hours."]}}